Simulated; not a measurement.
{"formula": "CsAu3Se2", "space_group": "P-3m1", "property": "Seebeck coefficient against doping and temperature", "of": {"carriers": "holes"}, "method": {"name": "Boltzmann equation at a constant relaxation time, on HSE06's bands with spin–orbit coupling, as our own script fitted them to its levels and r²SCAN's", "program": "The DFT code and BoltzTraP2 26.3.1", "known_error": "In our only tests with gaps over 1 eV in r²SCAN, on three oxides and TiCoSb, whose gaps reach 2.2 eV, it fell short of all 14 measured coefficients, typically by a third."}, "notes": ["BoltzTraP2 interpolated the bands from 212 k-points that symmetry leaves distinct, and misses further points near the edges by about 1 meV.", "Each mass is that of one parabolic band with as many holes and the same conductivity or Seebeck coefficient.", "The values without an axis are for grains of all orientations side by side.", "While one sign of carrier conducts, the coefficient depends on how the relaxation time changes with energy, and not on its length. The second set of values has scattering in proportion to the density of states, which in doped crystals missed measurements by more, nearly always falling short, and sometimes had the wrong sign.", "The highest power factor is sought among the dopings of 10¹⁷ to 10²¹ per cm³ that give the coefficient the carriers' own sign, and leave the Fermi level within 0.5 eV of the gap.", "Doping only moves the Fermi level in the static crystal's bands, which is crude at 10²¹ per cm³. Phonon drag and polarons are left out, and whether the crystal can be so doped or so heated isn't calculated.", "The remaining notes are on the crystal's structure and ground state.", "The gap in r²SCAN+rVV10 is typically 20 to 30% too narrow, by our tests.", "With spin–orbit coupling a gap in r²SCAN+rVV10 is usually too narrow, so it needn't be nearer the real one than the gap without."], "values": {"net_doping_per_cm3": [1e+18, 1e+19, 1e+20, 1e+21], "seebeck_coefficient_microvolt_per_K": {"300 K": [461, 272, 123, 32], "600 K": [578, 382, 199, 65], "900 K": [639, 441, 250, 94]}, "seebeck_coefficient_with_scattering_by_density_of_states_microvolt_per_K": {"300 K": [372, 188, 71, 8], "600 K": [493, 299, 133, 21], "900 K": [560, 363, 179, 37]}, "seebeck_coefficient_by_axis_microvolt_per_K": {"a": {"300 K": [460, 271, 122, 32], "600 K": [576, 380, 197, 64], "900 K": [637, 439, 248, 93]}, "c": {"300 K": [466, 277, 127, 35], "600 K": [584, 388, 204, 69], "900 K": [646, 448, 256, 99]}}, "conductivity_over_relaxation_time_1e18_per_ohm_m_s": {"300 K": [0.045, 0.45, 4.3, 35], "600 K": [0.042, 0.42, 4.1, 34], "900 K": [0.039, 0.39, 3.9, 32]}, "conductivity_over_relaxation_time_by_axis_1e18_per_ohm_m_s": {"a": {"300 K": [0.056, 0.55, 5.3, 42], "600 K": [0.052, 0.52, 5.0, 40], "900 K": [0.048, 0.48, 4.7, 38]}, "c": {"300 K": [0.023, 0.23, 2.3, 21], "600 K": [0.023, 0.23, 2.3, 20], "900 K": [0.022, 0.22, 2.2, 19]}}, "fermi_level_below_the_valence_band_top_eV": {"300 K": [-0.07, 0.0, 0.09, 0.34], "600 K": [-0.2, -0.08, 0.06, 0.33], "900 K": [-0.36, -0.18, 0.01, 0.31]}, "conductivity_mass_in_electron_masses": {"300 K": [0.62, 0.63, 0.66, 0.81], "600 K": [0.67, 0.67, 0.68, 0.84], "900 K": [0.71, 0.72, 0.73, 0.89]}, "seebeck_mass_in_electron_masses": {"300 K": [0.78, 0.81, 1.0, 1.1], "600 K": [0.96, 0.97, 1.0, 1.1], "900 K": [1.0, 1.0, 1.0, 1.1]}, "highest_power_factor_over_relaxation_time_1e10_W_per_m_K2_s": {"300 K": 6.5, "600 K": 18, "900 K": 32}, "doping_at_that_power_factor_per_cm3": {"300 K": 1e+20, "600 K": 3e+20, "900 K": 4e+20}, "seebeck_coefficient_at_that_power_factor_microvolt_per_K": {"300 K": 104, "600 K": 133, "900 K": 143}, "gap_of_these_bands_eV": 2.27}, "structure": {"cell": {"a": 6.282, "c": 5.144}, "sites": [["Cs", "1a", 0, 0, 0], ["Au", "3f", 0.5, 0, 0.5], ["Se", "2d", "1/3", "2/3", 0.1796]], "relaxed_in": "r²SCAN+rVV10", "starting_structure": "a measured one from the Crystallography Open Database"}, "ground_state": {"method": "r²SCAN+rVV10", "program": "dft", "energy_above_hull_meV_per_atom": 0, "magnetic_order": "none"}, "notes_on_the_results": {"notes": ["The bands are r²SCAN's, corrected by a fit to HSE06's own levels at 40 k-points. Near the edges the fit misses a point that is left out of it by about 4 meV, on average.", "The bands have a gap of 2.27 eV, against a gap of 1.84 eV in r²SCAN with spin–orbit coupling.", "Within 0.3 eV of their top, the valence bands have maxima at A (one valley) and at A (one valley, 0.06 eV lower). Valleys with a barrier of under 15 meV between them count as one."]}, "run_times": {"this_property": ["r²SCAN single point, 2 runs (6 atoms): 10 s (80 k-points) and 11 s (243 k-points) on 4 vCPUs (AMD EPYC).", "r²SCAN single point with band energies, 4 runs (6 atoms, 80 k-points): from 6 s (bands at 6 k-points) to 11 s (bands at 52 k-points) on 4 vCPUs (AMD EPYC), summing to 33 s.", "r²SCAN+SOC single point with band energies, 3 runs (6 atoms, 80 k-points): from 10 s (bands at 31 k-points) to 34 s (bands at 130 k-points) on 16 vCPUs (AMD EPYC), summing to 66 s.", "r²SCAN+SOC single point with band energies (6 atoms, 80 k-points, bands at 10 k-points): 17 s on 4 vCPUs (AMD EPYC).", "Gaussian-process model of a hybrid's correction to the bands, 3 runs: 1 to 2 s each on 4 vCPUs (AMD EPYC), summing to 5 s.", "HSE06+SOC single point with band energies, 2 runs (6 atoms, 36 k-points, light settings): 81 s (bands at 12 k-points) and 2.6 min (bands at 18 k-points) on 16 vCPUs.", "BoltzTraP2, band interpolation and Boltzmann transport (6 atoms, 5 bands, 212 irreducible k-points): 5 s on 4 vCPUs (AMD EPYC).", "BoltzTraP2, band interpolation and search for valleys (6 atoms, 5 bands, 212 irreducible k-points): 3 s on 4 vCPUs (AMD EPYC).", "Together these used 86 vCPU-minutes."]}}